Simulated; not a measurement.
{"formula": "Y3PtIn3Sn2", "space_group": "P-62m", "property": "vacancy", "of": {"defect": "Sn vacancy", "ends_as": "Pt on Sn's site, 4.9 Å from a vacancy of Pt", "charge": 0}, "method": {"name": "r²SCAN supercell, relaxed in a fixed cell", "program": "dft", "known_error": "In 25 pure metals the vacancy's energy was 0.3 eV from the measured one on average and up to 1.1 eV off; no alloy or metallic compound was checked, and of magnetic compounds only two oxides, whose O vacancies were 0.3 and 0.9 eV too high."}, "notes": ["It is in a supercell of 54 atoms that repeats every 11.6 Å.", "In the compound the chemical potential of Sn is at most its element's, and wherever it is lower, the vacancy costs less by as much.", "The values leave out spin–orbit coupling."], "caution": "Some of these results are doubtful; see the notes after them.", "structure": {"cell": {"a": 7.586, "c": 4.404}, "sites": [["Y", "3f", 0.392, 0, 0], ["Pt", "1a", 0, 0, 0], ["In", "3g", 0.7641, 0, 0.5], ["Sn", "2d", "1/3", "2/3", 0.5]], "relaxed_in": "r²SCAN", "starting_structure": "a calculated one from the Alexandria database"}, "values": {"formation_energy_with_its_atom_put_in_its_element_eV": 0.15, "the_same_with_no_atom_moved_eV": 1.63, "element_as": "grey Sn (space group Fd-3m)", "change_of_net_moment_muB": 0.0}, "ground_state": {"method": "r²SCAN", "program": "dft", "energy_above_hull_meV_per_atom": 24, "magnetic_order": "none"}, "notes_on_the_results": {"notes": ["The energy with no atom moved is rough, since it adds the gain by relaxing as found on the relaxation's coarser k-points.", "Relaxing moves the nearest atoms: 3 In by 0.17 Å inwards on average; 6 Y by 0.14 Å inwards on average. One Pt atom moves into the empty site and leaves its own, so the defect is an antisite, 4.9 Å from a vacancy of Pt. The distances that shorten by 0.4 Å or more, to under 3.6 Å, are 1 Pt–Y from 7.95 to 3.03 Å, 1 Pt–Y from 4.61 to 3.06 Å, 1 Pt–Y from 5.31 to 3.06 Å, 1 Pt–Y from 6.62 to 3.07 Å, 1 Pt–Y from 6.38 to 3.09 Å, 1 In–Pt from 6.20 to 2.79 Å and 1 more, which may include new bonds.", "The final run's finer k-points lowered the vacancy's energy by 0.11 eV, which is included. A learned potential (PET-OMat) gave DFT its first guess, and found no other low minimum by pushing the atoms around this vacancy. The potential also relaxed nearby atoms of other elements into the empty site. Only its lowest result was a further starting structure for DFT, with one Pt moved in from 4.9 Å away. That led to the lowest form. A form with the site still empty could persist behind a barrier, which wasn't calculated. Such a search can miss a still lower form. Also relaxed: the same site from its first guess, 1.02 eV higher (its largest move is In's 0.27 Å)."]}, "run_times": {"this_property": ["The learned potential PET-OMat, relaxations of a supercell with a vacancy (53 atoms, 1 defect position): 29 s on 16 vCPUs (AMD EPYC).", "r²SCAN relaxation in a fixed cell (53 atoms, 16 k-points, 5 steps): 88 s on 16 vCPUs (Intel Xeon).", "r²SCAN single point, 4 runs (53 atoms): from 13 s (16 k-points) to 88 s (5×5×5 k-mesh) on 16 vCPUs, summing to 4.0 min.", "r²SCAN single point, 2 runs (9 atoms): 19 s (96 k-points) and 81 s (750 k-points) on 4 vCPUs (Intel Xeon).", "r²SCAN relaxation in a fixed cell, 2 runs (16 k-points): 1.7 min (53 atoms, 6 steps) and 3.6 min (54 atoms, 4 steps) on 16 vCPUs (Intel Xeon).", "r²SCAN single point, 3 runs (53 atoms): from 5.7 min (16 k-points, spin-polarised) to 13 min (5×5×5 k-mesh) on 16 vCPUs (Intel Xeon), summing to 24 min.", "Together these used 9.5 vCPU-hours.", "Its runs, timed or not, include those on the perfect crystal, but not any shared ones behind its element's energy.", "Besides those, the learned potential PET-OMat, relaxations with an atom of another element moved into the empty site: 8 min on 16 vCPUs (AMD EPYC), for 64 vacancies at once."]}}